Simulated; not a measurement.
{"material": "amorphous As₇Sb₇Te₈₆", "nominal_atomic_percent": {"As": 7.0, "Sb": 7.0, "Te": 86.0}, "how_its_cells_were_made": "A learned potential (a NEP) cooled 6 melts of about 100 atoms (starting temperature 1200 K) at 0.7 to 2.1 K/ps, under 0.3 GPa, and another, PET-MAD, annealed them. VASP, in r²SCAN+rVV10 without spin, then relaxed each glass's atoms and volume at 0 K. The melts were cooled under a load, which was chosen to bring six trial glasses near their measured densities. So fast a quench leaves more disorder than a real glass has, and the composition may really crystallise or unmix.", "cell": "Number 3 of 6. One cell's values scatter about the glass's.", "atoms_in_the_cell": {"As": 7, "Sb": 7, "Te": 86}, "structure": {"method": "A learned potential's quench, last relaxed in r²SCAN+rVV10 by our DFT code.", "cubic_cell_side_angstrom": 15.209, "positions_angstrom": {"As": [[10.71, 10.82, 5.81], [2.48, 1.74, 11.21], [5.17, 3.99, 10.07], [10.99, 4.99, 1.01], [9.26, 14.75, 14.6], [14.8, 8.28, 0.06], [5.43, 3.42, 4.38]], "Sb": [[11.51, 13.88, 8.29], [2.1, 3.99, 2.16], [6.59, 6.4, 0.49], [8.59, 5.76, 3.88], [0.62, 10.77, 6.86], [1.79, 13.37, 9.23], [0.34, 12.43, 3.16]], "Te": [[13.07, 11.0, 12.24], [1.88, 15.13, 2.11], [1.73, 6.99, 13.74], [3.0, 7.53, 9.47], [1.94, 7.26, 6.86], [1.34, 8.37, 2.92], [2.81, 11.85, 5.47], [0.5, 8.07, 11.16], [15.11, 5.54, 7.6], [14.06, 2.18, 2.15], [2.38, 0.32, 5.08], [11.36, 1.54, 2.12], [4.81, 3.07, 1.83], [14.08, 12.62, 0.67], [6.79, 7.28, 9.92], [14.33, 5.78, 0.75], [15.03, 5.92, 3.47], [10.36, 10.83, 2.28], [2.5, 14.54, 14.49], [6.04, 2.02, 13.56], [8.33, 4.9, 10.41], [11.96, 7.94, 6.08], [7.42, 12.82, 2.3], [4.26, 7.63, 12.58], [12.46, 8.98, 2.06], [8.74, 9.33, 9.45], [10.68, 7.53, 0.16], [1.97, 0.91, 8.36], [9.52, 12.78, 11.61], [4.43, 14.59, 3.09], [7.03, 12.83, 5.88], [8.15, 10.05, 5.9], [14.38, 1.65, 8.71], [0.18, 13.89, 11.46], [2.57, 4.25, 10.57], [8.47, 8.29, 2.17], [12.96, 13.56, 4.57], [11.69, 13.38, 1.83], [8.93, 14.89, 9.38], [7.64, 9.86, 13.86], [5.26, 9.22, 0.18], [2.49, 11.03, 1.73], [8.3, 7.1, 13.54], [5.18, 5.06, 13.42], [3.09, 6.7, 1.2], [10.34, 1.85, 10.53], [10.64, 10.99, 13.66], [10.57, 8.23, 11.17], [4.95, 3.45, 7.5], [8.97, 1.88, 13.43], [14.95, 1.93, 11.48], [5.19, 13.43, 0.45], [6.07, 6.79, 6.84], [11.22, 1.59, 5.0], [4.56, 10.21, 8.87], [12.86, 1.52, 14.4], [4.52, 9.49, 6.21], [5.27, 6.02, 4.16], [10.94, 5.87, 9.72], [11.36, 5.43, 3.58], [1.85, 3.09, 4.89], [8.2, 3.5, 7.57], [14.38, 4.67, 11.88], [6.17, 12.79, 8.53], [11.98, 3.75, 13.04], [13.42, 8.07, 13.04], [8.02, 2.8, 4.68], [3.99, 13.55, 11.22], [13.4, 7.52, 8.49], [6.04, 9.76, 2.83], [14.45, 9.98, 4.49], [7.27, 13.46, 13.41], [14.52, 13.32, 7.08], [8.43, 4.2, 1.16], [2.91, 2.04, 13.98], [11.06, 2.99, 7.93], [1.45, 11.1, 14.27], [3.53, 11.09, 12.41], [12.5, 13.73, 11.25], [5.05, 0.64, 7.76], [10.07, 13.44, 5.49], [11.27, 11.05, 8.43], [5.65, 1.44, 10.72], [8.25, 0.25, 1.73], [13.86, 2.51, 5.08], [9.12, 7.19, 6.47]]}}, "density": {"method": "The volume that VASP's r²SCAN+rVV10 gave after the learned potential's quench.", "known_error": "It was about 4% under the measured density in 32 chalcogenide glasses and films.", "g_per_cm3": 5.83}, "thermal_conductivity": {"method": "Calculated by the harmonic theory of Allen and Feldman, in r²SCAN+rVV10 without spin, by our plane-wave PAW DFT code. That relaxed the cell's atoms again at its volume, to 0.003 eV/Å, and found its force constants by perturbation theory, at 300 eV and Γ. They were interpolated to 4×4×4 wavevectors. The long-ranged forces of the Born charges are left out in this cell, where the filled and empty levels at that k-point, which may be a defect's, lie within 0.5 eV, and the levels there are smeared by 0.05 eV. A mode's diffusivity sums its couplings to the others by the heat flux, and we gave that sum's delta function a Gaussian's standard deviation of 0.26 meV, which is four spacings of the lower half of the modes. The modes have Bose–Einstein statistics, and the structure is frozen at every temperature. Anharmonicity, the long free paths of sound waves, any electrons' heat and a film's interfaces are left out.", "known_error": "It usually reads low, and it failed its check on changes. For about 35 chalcogenide glasses and films at room temperature, it gave a median of about 0.75 of the measured value, and 0.6 to 1.15 for eight in ten. Most bulk selenides read about 0.7, as did Ge₂Sb₂Te₅, the best-measured film, while one laboratory's films and two Te-rich glasses mostly read high. It followed the changes among bulk Ge–Ga–Se glasses, but among like tellurides it did worse than assuming none. Other temperatures are unchecked, and many such glasses soften or crystallise below 600 K.", "cautions": ["Some of these results are doubtful; see the notes after them."], "at_300_k_w_per_m_k": 0.152, "along_x_y_and_z_at_300_k_w_per_m_k": [0.172, 0.139, 0.146], "by_temperature_w_per_m_k": {"100 K": 0.143, "150 K": 0.149, "200 K": 0.151, "250 K": 0.152, "300 K": 0.152, "400 K": 0.153, "500 K": 0.153, "600 K": 0.153}, "notes_on_the_results": {"cautions": ["In this cell, some interpolated modes away from Γ are imaginary, and are left out."]}}, "notes_on_the_results": {"remarks": ["2 of the 6 melts showed Bragg peaks at first, and ended amorphous only when cooled again, faster."]}, "run_times": ["r²SCAN+rVV10 relaxation, perturbation theory and Allen–Feldman sums in our DFT code (100 atoms): 3,838 s on 16 vCPUs (AMD EPYC)."]}